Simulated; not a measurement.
{"material": "amorphous SiO₂/largely crystalline HfO₂ with an oxide layer of 50% Dy and 50% Y", "family": "dipole layers between amorphous silica and largely crystalline hafnia", "design": {"dopant": "Dy", "codopant": "Y", "share": 50}, "added_cations_1e14_per_cm2": {"Dy": 3.63, "Y": 3.63}, "method": "Learned potentials made this structure. NEP89 quenched the two films, and PET-MAD relaxed them, and then, with every mass set to 25 u, melted the middle of the stack at 5000 K, held it at 3200 K for 4.5 ps, cooled it to 1400 K in 9 ps and then to 100 K, and relaxed it. r²SCAN in our DFT code at 500 eV (PAW, Γ point, dipole correction) then relaxed it for up to 12 steps, towards 0.12 eV/Å. Atoms tagged 0 stayed where the potentials put them, and those tagged 2 moved as one body. The undoped stacks' and crystalline oxides' values were calculated beforehand in our DFT code, with the same PAW files. A threshold shift is the vacuum step of a blank, which is the same stack with a layer of HfO₂, less this stack's. The learned potential is poor for open 4f shells, so it melted Y in place of Dy, and only the DFT relaxation tells the two apart. There Dy is trivalent, with its 4f electrons held in the core, so their levels are left out of the gap.", "check_against_measurements": "This method missed its check: for six elements, differences between mean shifts were 0.32 V off, where 0.25 was allowed and predicting no change gives 0.44. That supports a large change's direction, and not its size. The other quantities are unchecked. Measured with Dy alone, in other stacks: about −0.25 V from a 1 nm cap, of which an unknown share reached the interface (Van Elshocht et al., Journal of Vacuum Science and Technology B 27, 209, 2009). Measured with Y alone, in other stacks: −0.14 V for 0.1 nm of its oxide, and −0.22 V for 0.7 nm (Zheng et al., IEEE Transactions on Electron Devices, 2022).", "limits": "There is no silicon channel, gate metal or fixed charge, and the layer was put at the interface by hand. The potentials have no explicit long-range electrostatics. PET-MAD's energies favour large dipoles more than r²SCAN's do, so it probably exaggerates differences between layers. The slab's free faces can set its gap. The melt's height is fixed by an assumed volume for each oxide, which the added thickness mostly repeats.", "note": "This is one small glass. Its step scatters from glass to glass by 0.6 to 1.2 V, depending on the layer, so only the mean of many is a prediction. A state's shares are as our DFT code divides it among the atoms, and another division would give other shares.", "caution": "Some of these results are doubtful; see the notes after them.", "zero_of_the_shifts": "The blank only adds HfO₂ to HfO₂, which should shift nothing, yet its vacuum step lies 0.26 ± 0.05 V from that of the stack with no layer, for an unknown cause. So the zero of these shifts is unsure by about that much, and those from the blank were mostly more negative than the measured ones.", "threshold_shift_of_all_cells_V": {"mean": -0.301, "standard_error": 0.07, "cells": 128, "mean_from_the_stack_with_no_layer": -0.036}, "r2SCAN": {"vacuum_step_hafnia_less_silica_eV": -0.517, "slab_gap_eV": 4.244, "highest_filled_state_shares": {"O": 0.96, "Si": 0.0, "Hf": 0.04, "Y": 0.0, "Dy": 0.0}, "lowest_empty_state_shares": {"O": 0.5, "Si": 0.04, "Hf": 0.38, "Y": 0.03, "Dy": 0.04}, "threshold_shift_V": -0.449, "largest_force_left_eV_per_angstrom": 0.111, "dopants": {"Dy": {"effective_coordination_number": 5.84, "oxygen_bond_angstrom": 2.28, "share_of_its_oxygens_on_Si": 0.6, "share_of_its_oxygens_on_Hf": 0.6}, "Y": {"effective_coordination_number": 5.33, "oxygen_bond_angstrom": 2.249, "share_of_its_oxygens_on_Si": 0.56, "share_of_its_oxygens_on_Hf": 0.67}}, "Si_O_Si_bridges": 39, "oxygens_on_one_Si": 19, "O_O_bonds": 0}, "HSE06_on_that_structure": {"vacuum_step_hafnia_less_silica_eV": -0.589, "slab_gap_eV": 5.295}, "structure_from_the_learned_potentials": {"cell_angstrom": [10.5, 10.5, 29.0], "elements": "O Si Si Si O O O Si O O O O O O O Si O O Si Si O O Si O O Si O O Si O Si O Si O Si O O O Si O O O O O Si Si O O O Si O O O O Si O O Si O O O O O Si O Si O Si Si Si O O O O Hf O O O Hf Hf O Hf O Hf Hf O O Hf O O O O Hf O O O O Hf Hf O O O Hf O O Hf O O O O Hf O Hf Hf O O Hf Hf Hf O O O O O O O O O Hf O O Hf Hf Hf Hf O O O O Hf O O O O O O O O O O Y O O Dy Dy Dy Y O O Y Y Dy O O", "tags": "00010101100101010011101101110001011110000001000010010101011110101100010112121211111222221212111212222222112122211212121121221211112122121122211111111111111111111111", "positions_angstrom": [[7.743, 0.365, 5.599], [9.655, 6.299, 8.218], [7.18, 1.645, 6.474], [9.388, 6.955, 11.331], [1.966, 5.513, 5.801], [2.794, 3.553, 9.831], [10.245, 7.582, 7.433], [2.902, 9.634, 10.254], [9.398, 2.327, 10.256], [6.762, 8.245, 5.404], [7.498, 1.3, 8.052], [10.38, 10.341, 10.436], [8.402, 5.485, 7.567], [8.778, 8.436, 11.671], [0.429, 5.288, 8.139], [8.505, 2.111, 11.652], [3.124, 0.401, 6.825], [3.268, 7.054, 7.563], [7.856, 10.208, 15.119], [4.836, 7.414, 10.942], [6.087, 4.756, 11.83], [9.973, 4.476, 5.847], [7.429, 4.864, 12.64], [9.587, 1.354, 12.629], [5.882, 6.712, 7.392], [1.062, 5.976, 13.247], [7.108, 8.769, 15.499], [7.265, 9.927, 10.104], [1.796, 0.036, 7.695], [5.55, 1.588, 6.275], [4.544, 6.226, 8.15], [1.243, 2.041, 11.164], [3.195, 3.532, 8.242], [9.431, 6.704, 9.76], [1.738, 2.753, 16.421], [0.777, 2.102, 17.608], [3.198, 2.113, 16.417], [1.057, 1.199, 8.59], [6.973, 10.341, 8.601], [4.412, 6.795, 5.265], [4.245, 4.676, 7.768], [9.366, 8.758, 5.413], [4.045, 2.17, 8.35], [4.118, 7.104, 12.377], [7.913, 9.271, 5.994], [8.308, 4.665, 6.17], [7.144, 5.593, 5.366], [2.264, 9.379, 8.741], [4.117, 10.285, 14.002], [2.872, 6.86, 5.986], [5.365, 10.351, 8.243], [4.575, 6.326, 9.764], [7.734, 9.245, 7.642], [6.439, 7.605, 11.076], [6.051, 6.814, 5.78], [8.425, 3.482, 12.714], [7.751, 3.126, 6.144], [7.209, 8.989, 11.423], [6.658, 9.713, 12.706], [7.064, 1.072, 14.713], [4.303, 8.835, 10.363], [1.903, 3.441, 7.23], [0.329, 6.99, 12.14], [0.908, 4.65, 6.707], [2.159, 9.228, 11.664], [2.851, 2.23, 10.807], [0.64, 10.018, 6.724], [0.274, 8.526, 6.233], [4.538, 0.976, 7.392], [0.199, 1.318, 10.0], [1.712, 7.989, 5.595], [7.006, 1.734, 11.455], [7.112, 5.16, 14.236], [2.194, 5.672, 21.914], [10.437, 2.101, 19.476], [10.167, 2.177, 21.707], [7.737, 8.787, 18.933], [2.195, 9.173, 21.917], [7.114, 3.144, 15.09], [10.266, 5.487, 16.151], [9.246, 9.905, 14.38], [1.07, 5.716, 19.306], [0.89, 0.11, 19.876], [3.661, 9.171, 23.314], [6.325, 0.428, 22.212], [7.44, 2.18, 21.915], [4.913, 5.678, 21.73], [6.325, 7.426, 22.212], [4.689, 6.354, 17.43], [4.956, 0.425, 23.687], [8.889, 0.696, 19.674], [7.771, 3.928, 23.731], [9.441, 9.386, 19.818], [2.989, 5.315, 19.318], [0.82, 3.823, 20.047], [7.438, 9.178, 21.917], [3.921, 8.067, 15.461], [3.661, 2.171, 23.314], [8.918, 2.176, 23.295], [10.21, 7.427, 23.662], [7.769, 0.429, 23.73], [10.166, 5.676, 21.707], [3.66, 5.672, 23.312], [4.912, 9.177, 21.731], [6.346, 4.493, 19.39], [1.773, 8.917, 18.662], [2.513, 7.421, 23.73], [7.411, 6.464, 17.161], [2.513, 3.922, 23.73], [4.956, 7.423, 23.687], [1.081, 0.422, 22.195], [1.904, 4.756, 12.59], [4.88, 5.813, 19.411], [1.081, 3.921, 22.192], [2.105, 9.929, 17.0], [2.512, 0.421, 23.735], [3.036, 8.674, 13.603], [8.918, 5.675, 23.294], [7.858, 4.533, 18.01], [1.646, 4.447, 16.4], [10.211, 3.923, 23.663], [0.812, 7.585, 20.056], [10.208, 0.426, 23.663], [4.956, 3.925, 23.688], [5.938, 7.367, 20.094], [4.914, 2.178, 21.731], [3.624, 8.778, 19.151], [1.636, 6.965, 17.609], [8.422, 8.234, 17.072], [6.197, 0.455, 20.129], [2.195, 2.17, 21.916], [5.513, 9.24, 19.463], [1.08, 7.423, 22.192], [8.916, 9.176, 23.295], [3.068, 6.359, 16.216], [7.44, 5.677, 21.915], [5.484, 3.0, 14.063], [8.784, 4.161, 16.077], [7.771, 7.426, 23.729], [6.325, 3.927, 22.213], [10.166, 9.176, 21.707], [9.741, 7.332, 15.894], [8.745, 2.969, 18.819], [9.824, 5.454, 18.179], [1.407, 9.652, 14.218], [10.447, 5.115, 14.086], [3.312, 0.723, 10.368], [5.603, 10.255, 17.66], [10.185, 9.042, 17.97], [0.899, 2.183, 15.08], [4.011, 0.082, 16.219], [3.694, 2.54, 12.126], [1.915, 6.858, 14.307], [0.418, 3.078, 13.17], [0.302, 0.024, 15.941], [7.195, 1.24, 18.353], [5.465, 1.13, 12.836], [6.655, 3.071, 16.994], [8.448, 0.031, 16.664], [5.973, 6.763, 15.491], [4.243, 4.582, 12.938], [10.488, 9.755, 12.491], [8.502, 5.884, 12.058], [4.29, 5.407, 14.958]]}, "structure_after_r2SCAN": {"cell_angstrom": [10.5, 10.5, 29.0], "elements": "O Si Si Si O O O Si O O O O O O O Si O O Si Si O O Si O O Si O O Si O Si O Si O Si O O O Si O O O O O Si Si O O O Si O O O O Si O O Si O O O O O Si O Si O Si Si Si O O O O Hf O O O Hf Hf O Hf O Hf Hf O O Hf O O O O Hf O O O O Hf Hf O O O Hf O O Hf O O O O Hf O Hf Hf O O Hf Hf Hf O O O O O O O O O Hf O O Hf Hf Hf Hf O O O O Hf O O O O O O O O O O Y O O Dy Dy Dy Y O O Y Y Dy O O", "tags": "00010101100101010011101101110001011110000001000010010101011110101100010112121211111222221212111212222222112122211212121121221211112122121122211111111111111111111111", "positions_angstrom": [[7.743, 0.365, 5.599], [9.655, 6.299, 8.218], [7.18, 1.645, 6.474], [9.326, 6.922, 11.278], [1.966, 5.513, 5.801], [2.717, 3.52, 9.807], [10.245, 7.582, 7.433], [2.882, 9.619, 10.245], [9.288, 2.374, 10.088], [6.762, 8.245, 5.404], [7.498, 1.3, 8.052], [10.134, 10.33, 10.224], [8.402, 5.485, 7.567], [8.77, 8.412, 11.633], [0.429, 5.288, 8.139], [8.303, 2.114, 11.431], [3.124, 0.401, 6.825], [3.268, 7.054, 7.563], [7.615, 10.085, 14.502], [4.781, 7.419, 10.974], [5.893, 4.782, 11.599], [9.973, 4.476, 5.847], [7.23, 4.866, 12.422], [9.363, 1.335, 12.404], [5.882, 6.712, 7.392], [0.952, 5.885, 13.108], [6.896, 8.675, 15.076], [7.185, 9.848, 10.102], [1.796, 0.036, 7.695], [5.55, 1.588, 6.275], [4.544, 6.226, 8.15], [1.103, 1.931, 11.088], [3.195, 3.532, 8.242], [9.358, 6.742, 9.706], [1.521, 2.662, 16.13], [0.555, 1.958, 17.279], [2.988, 2.048, 16.111], [1.057, 1.199, 8.59], [6.973, 10.341, 8.601], [4.412, 6.795, 5.265], [4.245, 4.676, 7.768], [9.366, 8.758, 5.413], [4.045, 2.17, 8.35], [3.98, 7.028, 12.333], [7.913, 9.271, 5.994], [8.308, 4.665, 6.17], [7.144, 5.593, 5.366], [2.264, 9.379, 8.741], [4.095, 10.101, 13.749], [2.872, 6.86, 5.986], [5.365, 10.351, 8.243], [4.605, 6.382, 9.746], [7.734, 9.245, 7.642], [6.342, 7.668, 11.329], [6.051, 6.814, 5.78], [8.195, 3.463, 12.495], [7.751, 3.126, 6.144], [7.238, 8.998, 11.468], [6.905, 9.846, 12.782], [6.969, 1.114, 14.428], [4.302, 8.862, 10.409], [1.903, 3.441, 7.23], [0.283, 6.914, 11.996], [0.908, 4.65, 6.707], [2.041, 9.166, 11.55], [2.709, 2.188, 10.771], [0.64, 10.018, 6.724], [0.274, 8.526, 6.233], [4.538, 0.976, 7.392], [0.05, 1.303, 9.885], [1.712, 7.989, 5.595], [6.81, 1.71, 11.186], [6.891, 5.151, 13.998], [2.033, 5.547, 21.528], [10.238, 2.003, 19.142], [10.006, 2.052, 21.322], [7.484, 8.74, 18.542], [2.034, 9.048, 21.531], [7.014, 3.121, 14.834], [10.127, 5.562, 15.887], [9.159, 9.826, 14.082], [0.863, 5.595, 18.934], [0.71, -0.002, 19.545], [3.499, 9.046, 22.929], [6.164, 0.304, 21.827], [7.279, 2.055, 21.53], [4.751, 5.553, 21.345], [6.164, 7.301, 21.827], [4.733, 6.361, 17.218], [4.794, 0.3, 23.302], [8.7, 0.593, 19.297], [7.61, 3.804, 23.346], [9.176, 9.279, 19.473], [2.819, 5.293, 18.521], [0.728, 3.704, 19.672], [7.276, 9.053, 21.532], [3.687, 7.972, 15.383], [3.499, 2.046, 22.929], [8.756, 2.052, 22.91], [10.048, 7.302, 23.276], [7.608, 0.304, 23.344], [10.005, 5.551, 21.322], [3.498, 5.547, 22.927], [4.751, 9.052, 21.346], [6.178, 4.391, 19.108], [1.553, 8.854, 18.372], [2.351, 7.296, 23.345], [7.311, 6.395, 16.81], [2.351, 3.797, 23.345], [4.795, 7.298, 23.302], [0.919, 0.297, 21.81], [1.774, 4.67, 12.438], [4.732, 5.691, 19.132], [0.919, 3.797, 21.807], [1.875, 9.911, 16.78], [2.351, 0.296, 23.35], [2.864, 8.529, 13.558], [8.756, 5.551, 22.909], [7.702, 4.467, 17.69], [1.432, 4.337, 16.174], [10.05, 3.798, 23.278], [0.657, 7.441, 19.709], [10.047, 0.301, 23.277], [4.795, 3.8, 23.303], [5.801, 7.245, 19.74], [4.752, 2.054, 21.346], [3.42, 8.562, 18.776], [1.238, 6.874, 17.2], [8.207, 8.237, 16.662], [6.019, 0.32, 19.748], [2.034, 2.045, 21.531], [5.32, 9.115, 19.074], [0.919, 7.298, 21.807], [8.755, 9.051, 22.91], [2.957, 6.119, 16.304], [7.278, 5.552, 21.53], [5.347, 2.987, 13.834], [8.653, 4.132, 15.79], [7.609, 7.301, 23.344], [6.164, 3.802, 21.828], [10.004, 9.051, 21.322], [9.548, 7.353, 15.514], [8.581, 2.888, 18.494], [9.632, 5.374, 17.908], [1.32, 9.641, 14.086], [10.262, 5.056, 13.857], [3.279, 0.711, 10.36], [5.38, 10.163, 17.311], [9.958, 8.979, 17.651], [0.686, 2.103, 14.791], [3.767, -0.005, 15.948], [3.488, 2.496, 12.119], [1.736, 6.738, 14.215], [0.19, 3.052, 12.97], [0.044, -0.016, 15.734], [7.022, 1.094, 17.925], [5.291, 1.155, 12.674], [6.497, 3.018, 16.711], [8.197, -0.094, 16.242], [5.743, 6.73, 15.238], [4.08, 4.544, 12.828], [10.451, 9.814, 12.31], [8.364, 5.858, 11.895], [4.06, 5.306, 14.858]]}, "notes_on_the_results": {"known_limit": "Where our DFT code holds a lanthanide's 4f shell in the core, it uses pslibrary's PAW files with an added f projector. That projector was set by agreement with VASP, so a repeat in VASP isn't wholly independent. "}, "run_times": ["melt and quench of 2 cells with the learned potential PET-MAD, 64 runs (164 atoms): 2,441 to 5,552 s each on 4 vCPUs (AMD EPYC, Intel Xeon).", "r²SCAN relaxation in our DFT code, 128 runs (164 atoms): 108 to 2,228 s each on 16 vCPUs (AMD EPYC, Intel Xeon).", "HSE06 single point in our DFT code, 4 runs (164 atoms): 458 to 1,429 s each on 16 vCPUs (AMD EPYC, Intel Xeon)."]}